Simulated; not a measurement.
{"material": "Cr(110) on La-ended La₂SiO₅(010) (X1 oxyorthosilicate structure)", "family": "metal films on oxides and halides", "design": {"metal": "Cr(110)", "substrate": "La2SiO5(010):La"}, "interface": "Cr(110) on La-ended La₂SiO₅(010) (X1 oxyorthosilicate structure)", "metal_structure": "bcc", "model": "A clean film on a clean face, at 0 K. It is strained to a common cell with at least six of its atoms to a layer, and never to a smaller one or a multiple of that, even where the two lattices match, so it usually meets the face at many different sites. The work of adhesion is the work to part them, or twice the metal's surface energy if that is less. The contact angle follows from it by the Young–Dupré equation.", "method": "r²SCAN+rVV10 with PAW at 450 eV, in our DFT code. The learned potential PET-MAD searched for the face's reconstruction and the film's placing, and DFT relaxed the lowest that it found, with the ceramic's lower half held and the film's outer layers rigid. There is no dipole correction. Each material's crystal and surface energy, and an insulator's band edges, were calculated once beforehand, and aren't among this design's timed runs.", "check_against_measurements": {"summary": "The work of adhesion was compared with published wetting, mostly read at second hand (Harding 1970, Ogino 1973, Li 1992, Gladkikh 2015, and others). Nearly all is of liquid drops, whose works were divided by 0.78, the median ratio of the liquids' measured tensions to the calculated surface energies. On 46 pairs, changes were 0.73 J/m² off, against 0.84 for predicting none, but changes of substrate alone were no better than predicting none, and Fe, Co and Ni on silica came out about 1 J/m² too low. So the least change is supported only for a change of metal. A single contact angle, fitted to all pairs, does better, at 0.60. Pairs that reacted in the laboratory were left out, though some are allowed here, such as Ti on MgO. The angle was not scored, and the height and the barrier are unchecked. Three pairs that were found later, on Y₂O₃ and BaTiO₃, were missed by 0.4 to 0.6 J/m², and leave those figures nearly as they are. Only 16 of the listed crystals were compared, so the rest are unchecked, as are films of Sb, Bi and compounds.", "properties": {"work of adhesion": {"bar": "missed, with an error in a change of 0.73 J/m² where at most 0.45 was allowed, and 73% of signs right where 80% were needed", "least_change_taken_as_resolved": "0.8 J/m²"}}, "failed": {"a work of adhesion's change between two substrates": "an error in a change of 0.68 J/m², against a bar of 0.45 and 0.60 for predicting no change"}}, "warnings": ["This face's ending names its highest atoms, or an ionic crystal's highest cation, which needn't make up its whole outer plane.", "This method makes chromium far too magnetic, with 2.4 to 2.8 μB inside test films and a lattice constant of 2.945 Å in our DFT code, and 2.7 μB and 2.950 Å for the crystal in VASP, against a measured 0.62 μB and 2.884 Å (as quoted by Harris-Lee et al. 2021, arXiv:2103.02532). Held nonmagnetic, in cells of other strains, its surface energy was a quarter higher, and its work to part about 0.1 J/m² higher on three oxides and 1.0 higher on one nitride. So its values needn't be real chromium's.", "The pair was screened for reactions by a potential with no spin, which can miss this metal's."], "work_of_adhesion_J_per_m2": 1.37, "work_to_part_J_per_m2": 1.37, "work_to_part_before_sides_relax_J_per_m2": 2.78, "work_to_part_by_PET_MAD_J_per_m2": 1.14, "given_back_as_sides_relax_J_per_m2": {"film": 0.2, "ceramic": 1.22}, "contact_angle_degrees": 124, "metal_surface_energy_J_per_m2": 3.13, "ceramic_surface_energy_mean_of_both_faces_J_per_m2": 1.41, "first_layer_above_highest_ceramic_atom_angstrom": 1.38, "first_layer_to_nearest_ceramic_atom": {"Cr–La": {"least_angstrom": 2.67, "mean_angstrom": 3.42, "film_atoms": 10, "film_atoms_near_the_least": 2, "near_means_within_angstrom": 0.35}, "Cr–O": {"least_angstrom": 1.98, "mean_angstrom": 2.76, "film_atoms": 10, "film_atoms_near_the_least": 5, "near_means_within_angstrom": 0.35}, "Cr–Si": {"least_angstrom": 4.7, "mean_angstrom": 5.43, "film_atoms": 10, "film_atoms_near_the_least": 3, "near_means_within_angstrom": 0.35}}, "in_the_top_angstrom_of_a_cell_of_the_bare_face": "2 La and 4 O", "area_angstrom2": 61.9, "film_principal_strains": [0.0529, -0.0412], "angle_as_laid_between_film_shortest_in_plane_bond_and_face_shortest_repeat_degrees": 20.1, "k_mesh": [4, 3, 1], "electron_barrier_with_HSE06_edges_eV": 2.05, "ceramic_HSE06_gap_on_its_mesh_eV": 6.28, "barrier_range_over_the_middle_atoms_eV": 0.74, "barrier_definition": "The bulk's HSE06 conduction edge, lined up on the electrostatic potential at the slab's middle atoms, less the slab's r²SCAN+rVV10 Fermi level. The range is the span of those atoms' line-ups. That span is between single sites of a thin, relaxed slab, and isn't the mean's error. In 173 test designs the innermost atoms alone moved the mean by at most about 0.25 eV.", "bulk_HSE06_and_r2SCAN_edges_seconds_on_16_CPUs": 377, "crystals": ["La₂SiO₅ is indexed in P21/c, with a = 9.288 Å, b = 7.463 Å, c = 7.031 Å, β = 108.5°, as DFT relaxed it. It started from the Materials Project's entry mp-5152, which PET-MAD relaxed first."], "structure_relaxed_by_PET_MAD": {"cell_angstrom": [[7.031, 0.0, 0.0], [2.953, 8.806, 0.0], [0.0, 0.0, 33.438]], "elements": ["La", "O", "O", "La", "O", "O", "La", "O", "O", "La", "Si", "O", "O", "O", "O", "Si", "La", "O", "O", "La", "O", "O", "La", "O", "O", "La", "Si", "O", "O", "O", "O", "Si", "La", "O", "O", "La", "O", "O", "La", "O", "O", "La", "Si", "O", "O", "O", "O", "Si", "La", "O", "O", "La", "O", "O", "La", "O", "O", "La", "Si", "O", "O", "O", "O", "Si", "Cr", "Cr", "Cr", "Cr", "Cr", "Cr", "Cr", "Cr", "Cr", "Cr", "Cr", "Cr", "Cr", "Cr", "Cr", "Cr", "Cr", "Cr", "Cr", "Cr", "Cr", "Cr", "Cr", "Cr", "Cr", "Cr", "Cr", "Cr", "Cr", "Cr", "Cr", "Cr", "Cr", "Cr", "Cr", "Cr", "Cr", "Cr", "Cr", "Cr"], "positions_angstrom": [[3.374, 4.768, 19.757], [5.538, 5.566, 19.916], [-0.254, 2.686, 20.875], [5.477, 7.982, 19.555], [4.238, 0.625, 18.709], [3.243, 7.206, 19.919], [8.93, 7.743, 18.07], [4.57, 3.291, 18.088], [1.99, 5.338, 17.969], [6.804, 4.436, 18.272], [4.465, 1.74, 17.584], [6.723, 6.86, 17.598], [4.307, 7.788, 17.288], [5.813, 1.253, 16.794], [3.259, 1.768, 16.451], [5.527, 7.008, 16.472], [2.997, 4.22, 16.088], [7.776, 3.395, 16.172], [5.224, 5.442, 16.127], [0.999, 0.966, 15.746], [9.277, 7.964, 15.149], [5.841, 7.909, 15.179], [4.508, 0.966, 14.346], [1.843, 5.441, 14.281], [4.333, 3.37, 14.252], [6.554, 4.312, 14.282], [9.07, 7.015, 13.86], [6.713, 1.81, 13.789], [2.141, 1.181, 13.54], [7.819, 7.588, 12.986], [3.279, 6.979, 12.793], [0.895, 1.774, 12.667], [3.38, 4.519, 12.341], [5.646, 5.406, 12.32], [8.11, 3.354, 12.268], [5.482, 7.832, 12.122], [4.041, 0.889, 11.376], [0.614, 0.857, 11.379], [9.002, 7.651, 10.564], [4.752, 3.325, 10.448], [2.148, 5.282, 10.501], [6.888, 4.609, 10.467], [4.402, 1.766, 10.079], [6.78, 7.083, 9.864], [4.339, 7.59, 10.015], [5.58, 0.983, 9.232], [3.207, 1.915, 8.947], [5.432, 7.104, 8.93], [3.194, 4.381, 8.369], [7.787, 3.578, 8.479], [5.388, 5.584, 8.367], [0.941, 1.282, 8.968], [2.572, 6.842, 8.183], [5.32, 8.224, 7.728], [4.588, 0.858, 6.802], [2.102, 5.086, 6.354], [4.977, 3.192, 6.811], [6.723, 4.484, 6.644], [2.289, 6.706, 6.583], [7.289, 0.803, 6.786], [2.617, 0.568, 5.5], [7.977, 7.459, 6.141], [3.69, 7.233, 5.8], [4.414, 8.622, 6.276], [7.827, 6.406, 22.076], [10.427, 10.054, 21.972], [12.972, 13.393, 22.258], [12.673, 8.195, 22.228], [8.204, 11.556, 22.05], [5.674, 5.728, 21.867], [7.962, 9.016, 22.138], [10.718, 12.64, 22.056], [10.195, 7.377, 21.816], [12.899, 10.816, 22.137], [9.523, 13.478, 23.891], [9.145, 8.2, 23.903], [11.716, 11.69, 23.938], [11.373, 6.433, 23.924], [6.918, 9.968, 23.943], [6.731, 7.287, 23.97], [9.329, 10.832, 23.905], [8.987, 5.583, 23.956], [11.516, 9.064, 23.947], [14.169, 12.582, 23.961], [7.852, 6.427, 25.855], [10.439, 9.949, 25.855], [13.026, 13.472, 25.855], [12.661, 8.188, 25.855], [8.217, 11.71, 25.855], [5.447, 5.546, 25.856], [8.034, 9.069, 25.856], [10.622, 12.591, 25.856], [10.256, 7.308, 25.856], [12.844, 10.83, 25.856], [9.511, 13.472, 27.938], [9.145, 8.188, 27.938], [11.733, 11.71, 27.938], [11.367, 6.427, 27.938], [6.923, 9.949, 27.938], [6.741, 7.308, 27.938], [9.328, 10.83, 27.938], [8.963, 5.546, 27.938], [11.55, 9.069, 27.938], [14.137, 12.591, 27.938]]}, "structure_relaxed_by_DFT": {"cell_angstrom": [[7.031, 0.0, 0.0], [2.953, 8.806, 0.0], [0.0, 0.0, 33.438]], "elements": ["La", "O", "O", "La", "O", "O", "La", "O", "O", "La", "Si", "O", "O", "O", "O", "Si", "La", "O", "O", "La", "O", "O", "La", "O", "O", "La", "Si", "O", "O", "O", "O", "Si", "La", "O", "O", "La", "O", "O", "La", "O", "O", "La", "Si", "O", "O", "O", "O", "Si", "La", "O", "O", "La", "O", "O", "La", "O", "O", "La", "Si", "O", "O", "O", "O", "Si", "Cr", "Cr", "Cr", "Cr", "Cr", "Cr", "Cr", "Cr", "Cr", "Cr", "Cr", "Cr", "Cr", "Cr", "Cr", "Cr", "Cr", "Cr", "Cr", "Cr", "Cr", "Cr", "Cr", "Cr", "Cr", "Cr", "Cr", "Cr", "Cr", "Cr", "Cr", "Cr", "Cr", "Cr", "Cr", "Cr", "Cr", "Cr", "Cr", "Cr"], "positions_angstrom": [[3.403, 4.783, 19.692], [5.547, 5.593, 19.834], [-0.207, 3.02, 20.636], [5.473, 7.94, 19.432], [4.316, 0.568, 18.694], [3.206, 7.251, 19.765], [8.914, 7.658, 17.905], [4.56, 3.256, 18.048], [1.981, 5.244, 17.942], [6.837, 4.28, 18.41], [4.475, 1.695, 17.564], [6.707, 6.789, 17.477], [4.311, 7.776, 17.186], [5.805, 1.234, 16.726], [3.249, 1.692, 16.452], [5.512, 6.965, 16.363], [2.987, 4.151, 16.068], [7.772, 3.326, 16.14], [5.115, 5.43, 15.992], [0.994, 0.943, 15.718], [9.229, 7.942, 15.137], [5.845, 7.861, 15.06], [4.511, 0.939, 14.336], [1.822, 5.417, 14.264], [4.311, 3.329, 14.207], [6.538, 4.292, 14.302], [9.056, 6.989, 13.843], [6.705, 1.794, 13.771], [2.14, 1.169, 13.527], [7.834, 7.57, 12.925], [3.282, 6.966, 12.791], [0.895, 1.774, 12.667], [3.38, 4.519, 12.341], [5.646, 5.406, 12.32], [8.11, 3.354, 12.268], [5.482, 7.832, 12.122], [4.041, 0.889, 11.376], [0.614, 0.857, 11.379], [9.002, 7.651, 10.564], [4.752, 3.325, 10.448], [2.148, 5.282, 10.501], [6.888, 4.609, 10.467], [4.402, 1.766, 10.079], [6.78, 7.083, 9.864], [4.339, 7.59, 10.015], [5.58, 0.983, 9.232], [3.207, 1.915, 8.947], [5.432, 7.104, 8.93], [3.194, 4.381, 8.369], [7.787, 3.578, 8.479], [5.388, 5.584, 8.367], [0.941, 1.282, 8.968], [2.572, 6.842, 8.183], [5.32, 8.224, 7.728], [4.588, 0.858, 6.802], [2.102, 5.086, 6.354], [4.977, 3.192, 6.811], [6.723, 4.484, 6.644], [2.289, 6.706, 6.583], [7.289, 0.803, 6.786], [2.617, 0.568, 5.5], [7.977, 7.459, 6.141], [3.69, 7.233, 5.8], [4.414, 8.622, 6.276], [7.885, 6.607, 22.094], [10.461, 10.253, 21.743], [13.076, 13.637, 22.34], [12.599, 8.396, 22.239], [8.294, 11.831, 21.987], [5.528, 5.776, 21.906], [7.983, 9.193, 22.039], [10.724, 12.878, 22.019], [10.24, 7.48, 21.748], [12.898, 11.026, 22.083], [9.537, 13.648, 24.115], [9.178, 8.381, 24.097], [11.74, 11.876, 24.149], [11.391, 6.616, 24.148], [6.954, 10.142, 24.151], [6.758, 7.475, 24.166], [9.358, 11.01, 24.101], [8.985, 5.743, 24.182], [11.54, 9.253, 24.144], [14.196, 12.762, 24.182], [7.875, 6.604, 26.226], [10.463, 10.127, 26.226], [13.05, 13.649, 26.226], [12.685, 8.366, 26.226], [8.241, 11.888, 26.226], [5.471, 5.724, 26.227], [8.058, 9.246, 26.227], [10.645, 12.769, 26.227], [10.28, 7.485, 26.227], [12.867, 11.007, 26.227], [9.534, 13.649, 28.309], [9.169, 8.366, 28.309], [11.756, 11.888, 28.309], [11.391, 6.604, 28.309], [6.947, 10.127, 28.309], [6.764, 7.485, 28.309], [9.352, 11.007, 28.309], [8.986, 5.724, 28.309], [11.574, 9.246, 28.309], [14.161, 12.769, 28.309]]}, "notes_on_the_results": {"warnings": ["The ceramic's top, from which the height is taken, is at its highest O, and 0.86 Å above the bare face's. Of the atoms in its outer 1 Å, 1 of 4 O has risen by 0.87 Å. The rest have kept their heights within 0.1 Å."]}, "run_times": ["search of a film's placings with PET-MAD (104 atoms): 82 s on 16 vCPUs (AMD EPYC).", "r²SCAN+rVV10 relaxation of a slab in our DFT code (104 atoms): 686 s on 60 vCPUs (AMD EPYC).", "r²SCAN+rVV10 relaxation of a slab in our DFT code, 6 runs (40 to 64 atoms): 40 to 730 s each on 16 vCPUs (AMD EPYC, Intel Xeon).", "r²SCAN+rVV10 levels of a slab in our DFT code (104 atoms): 118 s on 60 vCPUs (AMD EPYC)."]}